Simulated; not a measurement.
{"formula": "SrGa2SiO6", "space_group": "C2/c", "property": "electronic permittivity and Born charges", "method": {"name": "HSE06 perturbation theory, with the ions held, on the structure from r²SCAN", "program": "dft", "known_error": "In our tests of HSE06 on 19 crystals without moments, the electronic permittivity was typically 2% from the measured one, and at worst 35% too low."}, "notes": ["The indices and the reflectance, at normal incidence, hold well below the gap and above the vibrations, and the polarisability is by Clausius and Mossotti's relation. A single permittivity is a mean over directions, and the single index and the reflectance follow from the mean electronic permittivity. The principal indices are listed lowest first, and the birefringence is their spread.", "Tensors have x along a and y in the plane of a and b, and a Born tensor is that of the atom at its site's listed position, with a row for each direction of the field. An element's sites are numbered in the structure's order.", "The remaining notes are on the crystal's structure and ground state.", "The gap in r²SCAN is typically 20 to 30% too narrow, by our tests."], "caution": "Some of these results are doubtful; see the notes after them.", "values": {"electronic_permittivity": 2.86, "refractive_index": 1.69, "principal_refractive_indices": [1.663, 1.664, 1.743], "birefringence": 0.08, "reflectance_below_the_gap": 0.066, "electronic_polarisability_Å3_per_formula_unit": 12.4, "electronic_permittivity_tensor": [[2.83, 0, -0.12], [0, 2.77, 0], [-0.12, 0, 2.97]], "born_charges_e": [{"site": "Sr", "mean": 2.47, "tensor": [[2.31, 0, -0.22], [0, 2.56, 0], [-0.22, 0, 2.53]]}, {"site": "Ga", "mean": 2.81, "tensor": [[2.88, 0.39, -0.07], [0.04, 2.48, 0.04], [-0.15, -0.17, 3.06]]}, {"site": "Si", "mean": 3.18, "tensor": [[3.16, 0, -0.08], [0, 3.07, 0], [0.17, 0, 3.31]]}, {"site": "O1", "mean": -1.91, "tensor": [[-1.51, -0.46, -0.11], [-0.38, -2.0, -0.73], [-0.07, -0.64, -2.21]]}, {"site": "O2", "mean": -1.9, "tensor": [[-2.42, 0.44, -0.05], [0.52, -1.65, 0.07], [-0.16, 0.13, -1.64]]}, {"site": "O3", "mean": -1.82, "tensor": [[-1.69, -0.03, 0.38], [0.15, -1.64, -0.52], [0.41, -0.28, -2.13]]}]}, "structure": {"cell": {"a": 10.844, "b": 9.171, "c": 6.293, "beta": 119.79}, "sites": [["Sr", "4e", 0, 0.1854, 0.25], ["Ga", "8f", 0.2015, 0.4411, 0.1553], ["Si", "4e", 0, 0.8126, 0.25], ["O", "8f", 0.0969, 0.2784, 0.9961], ["O", "8f", 0.1022, 0.0854, 0.691], ["O", "8f", 0.1717, 0.4245, 0.4202]], "relaxed_in": "r²SCAN", "starting_structure": "a calculated one from the Alexandria database"}, "ground_state": {"method": "r²SCAN", "program": "dft", "energy_above_hull_meV_per_atom": 60, "magnetic_order": "none"}, "notes_on_the_results": {"notes": ["The structure's stability wasn't tested in HSE06. In r²SCAN a vibration at Γ is imaginary, at 36i cm⁻¹."]}, "run_times": {"this_property": ["HSE06 single point (20 atoms, 12 k-points): 14 s on 16 vCPUs (Intel Xeon).", "HSE06 DFPT permittivity and Born charges with their ground state (20 atoms, 12 k-points, further k-points of its own for the field's response): 2.5 min on 16 vCPUs (Intel Xeon).", "Together these used 44 vCPU-minutes."]}}